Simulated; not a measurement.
{"formula": "Cu5GeP", "space_group": "P4/mmm", "property": "electric field gradients and quadrupole couplings", "method": {"name": "r²SCAN", "program": "dft", "known_error": "In our tests on 74 crystals, 83 quadrupole couplings of various elements lay typically 10% from the measured ones, and within 25% four times in five, though small ones can be far off."}, "caution": "Some of these results are doubtful; see the notes after them.", "values": {"sites": null}, "structure": {"cell": {"a": 3.868, "c": 6.021}, "sites": [["Cu", "1a", 0, 0, 0], ["Cu", "4i", 0, 0.5, 0.2812], ["Ge", "1c", 0.5, 0.5, 0], ["P", "1b", 0, 0, 0.5]], "relaxed_in": "r²SCAN", "starting_structure": "a calculated one from the Alexandria database"}, "ground_state": {"method": "r²SCAN", "program": "dft", "energy_above_hull_meV_per_atom": 34, "magnetic_order": "none"}, "notes_on_the_results": {"notes": ["The gradients are for atoms at rest. Vzz is the tensor's principal value of largest size, in 10²¹ V/m², and η its asymmetry. C_Q is the size of eQVzz/h, for ⁶³Cu, which has spin 3/2 and Q = −220 mb (Stone, IAEA, INDC(NDS)-0833, 2021). A site's number counts its element's sites in the structure's order. None is given as a value, since a gradient at Cu didn't settle.", "The gradient at Cu1 didn't settle, since its Vzz of about +0.40 changes by 0.18 on a coarser mesh of k-points.", "At Cu2, Vzz = +0.76 along c and η = 0.28, so ⁶³Cu has C_Q = 4.02 MHz and its NQR line at 2.04 MHz. A coarser mesh of k-points changes it by 8%.", "By Löwdin's projections, Cu2's d orbitals hold 9.74 electrons, and dxy + dx²−y² − (dxz + dyz)/2 − dz² is +0.02, with z along the axis of Vzz. These counts move charge from anions to cations, so they compare only between sites with like neighbours, and to about 0.03 electron. A positive imbalance makes Vzz more positive, but uneven p orbitals, which aren't counted, often outweigh it.", "Vzz at other sites: Ge −6.76, P +5.74.", "At another element's site that isn't called unsure, a coarser mesh of k-points may change the gradient by up to a quarter, or by 0.04 × 10²¹ V/m² where it is small."]}, "run_times": {"this_property": ["r²SCAN single point with electric field gradients (7 atoms, 4,356 k-points): 11 s on 16 vCPUs (AMD EPYC).", "r²SCAN single point with electric field gradients (7 atoms, 2,016 k-points): 28 s on 4 vCPUs (AMD EPYC).", "r²SCAN single point (7 atoms, 968 k-points): 24 s on 4 vCPUs (AMD EPYC).", "Together these used 6.4 vCPU-minutes."]}}